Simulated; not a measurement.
{"formula": "BaPdZn2", "space_group": "R-3m", "property": "Bader charges", "method": {"name": "r²SCAN, with Bader's analysis of the density", "program": "our DFT code", "known_error": "In our tests on over 100 crystals, our DFT code's and VASP's mean charges of an element differed by 0.01 e in the median, and by about 0.3 e at most, in perchlorates, where our DFT code's match a calculation with all the electrons."}, "notes": ["A Bader charge is not an oxidation state: in a salt it's usually smaller, and in an alloy it also counts how the atoms share the space.", "Our own script averages the atoms' charges, and gives any maximum of the density on a bond between two like atoms of a non-metal or metalloid to those atoms.", "Electrons between the atoms, as in an electride, count as an atom's unless the density has a maximum there."], "caution": "The crystal's structure or ground state is in some doubt; see the notes after the results.", "values": {"mean_charges_e": {"Ba": 1.2, "Pd": -1.0, "Zn": -0.1}, "mean_basin_volumes_Å3": {"Ba": 30.6, "Pd": 27.1, "Zn": 19.4}}, "structure": {"cell": {"a": 4.415, "c": 17.154}, "sites": [["Ba", "3a", 0, 0, 0], ["Pd", "3b", 0, 0, 0.5], ["Zn", "6c", 0, 0, 0.1929]], "relaxed_in": "r²SCAN", "starting_structure": "a calculated one from the Alexandria database"}, "ground_state": {"method": "r²SCAN", "program": "our DFT code", "energy_above_hull_meV_per_atom": 10, "magnetic_order": "none"}, "notes_on_the_results": {"notes": ["The remaining notes are on the crystal's structure and ground state.", "The crystal lies 10 meV per atom above another structure of this formula, one from OQMD in space group Cmcm."]}, "run_times": {"this_property": ["Our DFT code, r²SCAN single point with Bader charges (4 atoms, 2,560 k-points): 55 s on 4 vCPUs (Intel Xeon)."]}}